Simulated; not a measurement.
{"formula": "V2O5", "space_group": "Pmmn", "property": "point defect", "of": {"defect": "interstitial Li"}, "method": {"name": "r²SCAN+rVV10 supercell at one k-point, searched from several starting structures in PBEsol, corrected for its size, and set against HSE06's band edges", "program": "VASP 6.6.1, with our DFT code for the band edges and the permittivity, and pydefect 0.10.1 for the correction", "known_error": "This sort of defect wasn't checked systematically, but donors' levels deeper than 0.1 eV were 0.4 eV from measured ones on average, and anion vacancies' 0.6 eV; formation energies were 0.5 eV off for Schottky and Frenkel pairs, nearly all in halides, and a like calculation of neutral oxygen vacancies was 0.8 eV off."}, "notes": ["Charges from +1 to −1 were calculated, in a supercell of 112 atoms whose images lie 11.0 Å apart. There, at one mean-value k-point, away from Γ, VASP relaxed seven defect structures with PBEsol, and then, with r²SCAN+rVV10, the best at each charge that the defect held. A relaxation stops, often at its first step in the second functional, once it is predicted to gain under 4 meV more in the first or 8 meV in the second, and that gain is counted. One that runs out of steps may have up to 50 meV left. The size correction (after Kumagai and Oba) uses a static permittivity of 5 to 27 by axis.", "Only its likeliest places were calculated, so a lower one may have been missed. Only the nearest neighbours are listed, so longer bonds may be left out. In such a compound of V, HSE06's gap may be too wide as well as too narrow, and the levels' depths err with it. The edges' error also passes into the formation energies of charged states, and of those with a shallow or localised carrier.", "The remaining notes are on the crystal's structure and ground state.", "A real form can lie above another if it is made at high pressure or temperature. DFT can also misrank two forms, as r²SCAN puts rutile above anatase, and hcp Co above bcc.", "In our tests on thirteen oxides of pentavalent V, the gap in r²SCAN was from 13% narrower than the measured one to 30% wider, and more often wider."], "caution": "The crystal's structure or ground state is in some doubt; see the notes after the results.", "structure": {"origin_choice": 2, "cell": {"a": 3.535, "b": 11.563, "c": 4.222}, "sites": [["V", "4e", 0.25, 0.1018, 0.1119], ["O", "2a", 0.25, 0.25, 0.0065], ["O", "4e", 0.25, 0.1032, 0.4852], ["O", "4e", 0.25, 0.5687, 0.9962]], "relaxed_in": "r²SCAN+rVV10", "starting_structure": "a measured one from the Crystallography Open Database"}, "values": {"host_band_gap_eV": 3.26, "stable_charges": [1, 0], "further_charges_may_be_stable": true, "transition_levels": [{"charges": "+1/0", "above_valence_band_eV": 2.85, "below_conduction_band_eV": 0.41, "kind": "electron localised at the defect"}], "formation_energy_with_fermi_level_at_valence_band_top_eV": {"+1": -2.23, "0": 0.62}, "formation_energy_with_fermi_level_in_mid_gap_eV": -0.6, "growth_for_these_energies": {"favours_the_defect": "most", "chemical_potentials_from_elements_at_0_K_eV": {"Li": -3.73}, "in_equilibrium_with": ["solid V₃O₇ from the Materials Project", "solid LiV₃O₈ from the Materials Project"]}, "unpaired_electrons": {"+1": 0, "0": 1}, "capture_of_a_carrier": {"charge_before": 0, "captures": "hole", "zero_phonon_line_eV": 2.85, "relaxation_energy_eV": 0.38, "mean_phonon_energy_meV": 81, "huang_rhys_factor": 4.7, "classical_barrier_to_nonradiative_capture_eV": 3.96, "emission_peak_if_radiative_eV": 2.47, "emission_width_at_300_K_eV": 0.43}}, "ground_state": {"method": "r²SCAN+rVV10", "program": "our DFT code", "energy_above_hull_meV_per_atom": 13, "magnetic_order": "none"}, "notes_on_the_results": {"notes": ["Aligned by the mean electrostatic potential, HSE06's valence-band top lies 0.66 eV below r²SCAN+rVV10's, and its conduction-band bottom 0.59 eV above r²SCAN+rVV10's, whose gap is 2.01 eV with the supercell's settings. Unless it is said below, a deep level stays put while those edges move, so its depth changes by that edge's shift.", "At the level (+1/0) the electron is localised on and around one V (one with 5 O neighbours). Its energy is taken from the orbital that it fills, in the distorted cell with that orbital empty, since r²SCAN would spread it out, and moves with the conduction-band bottom from r²SCAN to HSE06. It isn't known whether the defect can turn negative, since no starting structure put a second electron into the first one's distortion.", "At a charge of +1, it has 8 O at 2.17 to 2.59 Å. At a charge of 0 the defect has the localised electron. 42% of its orbital is on one V, with 40% in all on three more V, up to 5.0 Å away. The first V's 5 bonds to O, of 1.59 to 2.01 Å, lengthen by between 0.00 and 0.05 Å.", "From its element at 0 K, whatever else that would form, it costs 3.73 eV less.", "At a charge of 0 the defect can capture a hole from the valence-band top, which frees 2.85 eV. The atoms then move, by 1.4 amu^½ Å in mass-weighted distance, and give 0.38 eV to phonons, so the emission peaks at 2.47 eV. Of that relaxation, 0.21 eV is the correction for the cell's size, mostly for the ions' polarisation beyond it. The motion and its forces are only those within the cell. By the forces that set off that motion, the phonons' mean energy is 81 meV, and so the Huang–Rhys factor is 4.7. That makes the band 0.41 eV wide at half its height in the cold, and 0.43 eV at 300 K. The two states' parabolas cross 4.0 eV up, which is the classical barrier to capture without light. Any error in HSE06's gap passes into these energies. Stiff modes rule the phonons' mean energy, so the Huang–Rhys factor is a lower bound. The hole is taken from its band's edge, though by this method it first traps itself in this crystal, by 0.38 eV, which would lower the zero-phonon line by as much. In our tests in GaN, this method's emission peaks were 0.15 to 0.9 eV too low.", "O₂ is taken as no richer than at 1000 K and 1 bar, and all else is at 0 K. With the Fermi level less than 2.23 eV above the valence-band top its energy is below zero, so it would form until it had pushed the Fermi level back.", "The remaining notes are on the crystal's structure and ground state.", "The crystal's relaxation began in space group Pmn2_1 with 14 atoms in the primitive cell, and ended within 0.03 Å of the higher symmetry of space group Pmmn.", "The crystal lies 13 meV per atom above another structure of this formula, one from our own calculations in space group P4/n."]}, "run_times": {"this_property": ["Our DFT code, r²SCAN single point, 2 runs (14 atoms): 6 s (48 k-points) and 9 s (224 k-points) on 4 vCPUs (AMD EPYC).", "Our DFT code, r²SCAN single point with band energies (14 atoms, 48 k-points, bands at 97 k-points): 7 s on 16 vCPUs (AMD EPYC).", "Our DFT code, r²SCAN single point with band energies, 3 runs (14 atoms): from 8 s (48 k-points, bands at 31 k-points) to 9 s (120 k-points, bands at 4 k-points) on 4 vCPUs (AMD EPYC), summing to 25 s.", "Our DFT code, HSE06 single point with band energies (14 atoms, 64 k-points, bands at 3 k-points): 49 s on 16 vCPUs (AMD EPYC).", "Our DFT code, r²SCAN DFPT Γ-point phonons, permittivity and Born charges with their ground state (14 atoms, 100 k-points, further k-points of its own for the field's response): 31 s on 16 vCPUs (AMD EPYC).", "pydefect, finite-size charge corrections, 14 runs: 2 to 5 s each on 4 vCPUs, summing to 47 s.", "Its runs, timed or not, include those on the perfect crystal, and any on an element, but not those behind its hull of competing phases."]}}